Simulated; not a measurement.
{"material": "amorphous Sc₀.₆Ti₀.₄O₁.₂₄N₀.₃₁ on GaN", "family": "amorphous insulators on GaN and silicon carbide", "design": {"channel": "GaN", "host": "Sc", "guest": "Ti", "share": 0.4, "nitrogen": 0.2}, "what": "one periodic stack of amorphous Sc₀.₆Ti₀.₄O₁.₂₄N₀.₃₁ and GaN(0001), with two interfaces", "formula": "Ga120Sc27Ti18H18N135O63", "method": "Quenched from the melt with the learned potential PET-MAD, and partly relaxed in r²SCAN with the channel's inner planes held. The barriers use this stack's line-up, HSE06 edges for the channel, and dielectric-dependent PBE0 edges for the vibrating glass. The channel is two mirrored halves, whose backs are capped with hydrogen and face each other across a gap.", "check_against_measurements": {"summary": "Barriers for holes were compared with 18 photoemission values from three groups, mostly of simple oxides on GaN. A change of insulator within one group's values was 0.63 eV off, against 1.03 eV for predicting no change, but among the metal oxides alone it was hardly better than predicting no change. Barriers for electrons failed the same check (1.6 eV off, no better than no change), and oxynitrides, the interface's own dipole and the other properties are unchecked.", "properties": {"barrier for holes": {"bar": "missed, with an error in a change of 0.63 eV, where 0.5 was allowed and predicting no change gives 1.03", "least_change_taken_as_resolved": "0.65 eV"}}, "failed": {"barrier for electrons": "an error in a change of 1.63 eV, against a bar of 0.50 and 1.60 for predicting no change"}}, "known_limit": "Against 12 measured cases on GaN and SiC, ten of this method's conduction edges were within about 0.8 eV, as often high as low. MgO's was about 3 eV too low, and that of an oxide of Al and Ti 1.5 eV too high. So a change in the barrier for electrons between insulators was no better than predicting none.", "caveats": ["By our own rule, a cell is partly crystallised if its cations' strongest Bragg peak is over half a perfect crystal's. Glassy ones have 0.15 to 0.4 of it, and some lie between.", "The hybrid's gaps of these glasses can miss those of real films by about 2 eV either way. Silica's is 9.9 eV against a measured 8.9 (Afanas'ev and Stesmans, 2000), and MgO's barriers on GaN are 2.3 eV for holes and 0.1 for electrons, against a measured 1.2 and 2.8 (Supardan and colleagues, 2019)."], "quench_ps": 14.1, "partly_crystallised": false, "strongest_bragg_peak_of_the_cations": 0.358, "barriers_ev": {"electrons": 0.76, "holes": 0.105}, "r2scan_gap_at_one_k_point_ev": 2.315, "largest_force_left_ev_angstrom": 0.082, "structure_from_learned_potential": {"lattice_angstrom": [[9.567, 5.524, 0.0], [-9.567, 5.524, 0.0], [0.0, 0.0, 46.346]], "sites_fractional": [["Ga", 0.9973, 0.4985, 0.6039], ["Ga", 0.1654, 0.8342, 0.6043], ["Ga", 0.9994, 0.0004, 0.6058], ["Ga", 0.1658, 0.3349, 0.6047], ["Ga", 0.3339, 0.668, 0.6032], ["Ga", 0.3344, 0.1683, 0.6064], ["Ga", 0.4984, 0.4962, 0.6054], ["Ga", 0.6672, 0.8341, 0.6058], ["Ga", 0.5005, 0.002, 0.6047], ["Ga", 0.664, 0.3313, 0.6052], ["Ga", 0.8316, 0.666, 0.6056], ["Ga", 0.8314, 0.1659, 0.6062], ["N", 0.165, 0.6668, 0.5909], ["N", 0.3328, 0.0014, 0.5916], ["N", 0.1664, 0.1666, 0.5919], ["N", 0.3353, 0.5019, 0.5912], ["N", 0.501, 0.8349, 0.5916], ["N", 0.4996, 0.3318, 0.5911], ["N", 0.665, 0.6655, 0.5918], ["N", 0.8337, 0.0008, 0.5919], ["N", 0.6661, 0.1668, 0.5916], ["N", 0.8305, 0.4987, 0.5918], ["N", 0.9984, 0.8331, 0.5919], ["N", 0.9962, 0.3311, 0.5912], ["Ga", 0.1663, 0.6667, 0.5488], ["Ga", 0.3335, 0.0008, 0.5494], ["Ga", 0.1668, 0.1664, 0.5497], ["Ga", 0.334, 0.5, 0.549], ["Ga", 0.5008, 0.8338, 0.5492], ["Ga", 0.4998, 0.3329, 0.5493], ["Ga", 0.6664, 0.6665, 0.5496], ["Ga", 0.8336, 0.0003, 0.5496], ["Ga", 0.6671, 0.1669, 0.5493], ["Ga", 0.8326, 0.4998, 0.5493], ["Ga", 0.9996, 0.8334, 0.5494], ["Ga", 0.9992, 0.3324, 0.5492], ["N", 0.0, 0.5, 0.5355], ["N", 0.1667, 0.8333, 0.5355], ["N", 0.0, 0.0, 0.5355], ["N", 0.1667, 0.3333, 0.5355], ["N", 0.3333, 0.6667, 0.5355], ["N", 0.3333, 0.1667, 0.5355], ["N", 0.5, 0.5, 0.5355], ["N", 0.6667, 0.8333, 0.5355], ["N", 0.5, 0.0, 0.5355], ["N", 0.6667, 0.3333, 0.5355], ["N", 0.8333, 0.6667, 0.5355], ["N", 0.8333, 0.1667, 0.5355], ["Ga", 0.0, 0.5, 0.4933], ["Ga", 0.1667, 0.8333, 0.4933], ["Ga", 0.0, 0.0, 0.4933], ["Ga", 0.1667, 0.3333, 0.4933], ["Ga", 0.3333, 0.6667, 0.4933], ["Ga", 0.3333, 0.1667, 0.4933], ["Ga", 0.5, 0.5, 0.4933], ["Ga", 0.6667, 0.8333, 0.4933], ["Ga", 0.5, 0.0, 0.4933], ["Ga", 0.6667, 0.3333, 0.4933], ["Ga", 0.8333, 0.6667, 0.4933], ["Ga", 0.8333, 0.1667, 0.4933], ["N", 0.1667, 0.6667, 0.4795], ["N", 0.3333, 1.0, 0.4795], ["N", 0.1667, 0.1667, 0.4795], ["N", 0.3333, 0.5, 0.4795], ["N", 0.5, 0.8333, 0.4795], ["N", 0.5, 0.3333, 0.4795], ["N", 0.6667, 0.6667, 0.4795], ["N", 0.8333, 1.0, 0.4795], ["N", 0.6667, 0.1667, 0.4795], ["N", 0.8333, 0.5, 0.4795], ["N", 0.0, 0.8333, 0.4795], ["N", 1.0, 0.3333, 0.4795], ["Ga", 0.1667, 0.6667, 0.4373], ["Ga", 0.3333, 1.0, 0.4373], ["Ga", 0.1667, 0.1667, 0.4373], ["Ga", 0.3333, 0.5, 0.4373], ["Ga", 0.5, 0.8333, 0.4373], ["Ga", 0.5, 0.3333, 0.4373], ["Ga", 0.6667, 0.6667, 0.4373], ["Ga", 0.8333, 1.0, 0.4373], ["Ga", 0.6667, 0.1667, 0.4373], ["Ga", 0.8333, 0.5, 0.4373], ["Ga", 0.0, 0.8333, 0.4373], ["Ga", 1.0, 0.3333, 0.4373], ["N", 0.0, 0.5, 0.4235], ["N", 0.1667, 0.8333, 0.4235], ["N", 0.0, 0.0, 0.4235], ["N", 0.1667, 0.3333, 0.4235], ["N", 0.3333, 0.6667, 0.4235], ["N", 0.3333, 0.1667, 0.4235], ["N", 0.5, 0.5, 0.4235], ["N", 0.6667, 0.8333, 0.4235], ["N", 0.5, 0.0, 0.4235], ["N", 0.6667, 0.3333, 0.4235], ["N", 0.8333, 0.6667, 0.4235], ["N", 0.8333, 0.1667, 0.4235], ["Ga", 0.0, 0.5, 0.3812], ["Ga", 0.1667, 0.8333, 0.3812], ["Ga", 0.0, 0.0, 0.3812], ["Ga", 0.1667, 0.3333, 0.3812], ["Ga", 0.3333, 0.6667, 0.3812], ["Ga", 0.3333, 0.1667, 0.3812], ["Ga", 0.5, 0.5, 0.3812], ["Ga", 0.6667, 0.8333, 0.3812], ["Ga", 0.5, 0.0, 0.3812], ["Ga", 0.6667, 0.3333, 0.3812], ["Ga", 0.8333, 0.6667, 0.3812], ["Ga", 0.8333, 0.1667, 0.3812], ["N", 0.1667, 0.6667, 0.3674], ["N", 0.3333, 1.0, 0.3674], ["N", 0.1667, 0.1667, 0.3674], ["N", 0.3333, 0.5, 0.3674], ["N", 0.5, 0.8333, 0.3674], ["N", 0.5, 0.3333, 0.3674], ["N", 0.6667, 0.6667, 0.3674], ["N", 0.8333, 1.0, 0.3674], ["N", 0.6667, 0.1667, 0.3674], ["N", 0.8333, 0.5, 0.3674], ["N", 0.0, 0.8333, 0.3674], ["N", 1.0, 0.3333, 0.3674], ["H", 0.3333, 1.0, 0.3454], ["H", 0.1667, 0.1667, 0.3454], ["H", 0.3333, 0.5, 0.3454], ["H", 0.5, 0.8333, 0.3454], ["H", 0.6667, 0.6667, 0.3454], ["H", 0.6667, 0.1667, 0.3454], ["H", 0.8333, 0.5, 0.3454], ["H", 0.0, 0.8333, 0.3454], ["H", 1.0, 0.3333, 0.3454], ["Ga", 0.9962, 0.5013, 0.9998], ["Ga", 0.1633, 0.8336, 0.9992], ["Ga", 0.9977, 0.9978, 0.0013], ["Ga", 0.1655, 0.3308, 0.0023], ["Ga", 0.3344, 0.6687, 0.0014], ["Ga", 0.3365, 0.1676, 0.0013], ["Ga", 0.5033, 0.4994, 0.0007], ["Ga", 0.667, 0.8333, 0.0], ["Ga", 0.5005, 0.0004, 0.0007], ["Ga", 0.6667, 0.3341, 0.9998], ["Ga", 0.8334, 0.6665, 0.9982], ["Ga", 0.8335, 0.1666, 0.0007], ["N", 0.1651, 0.6669, 0.0131], ["N", 0.3323, 0.9983, 0.0135], ["N", 0.1665, 0.1643, 0.0144], ["N", 0.3346, 0.4991, 0.0139], ["N", 0.502, 0.8346, 0.0145], ["N", 0.5019, 0.334, 0.0145], ["N", 0.6675, 0.6675, 0.0135], ["N", 0.8318, 0.9997, 0.0142], ["N", 0.6673, 0.1684, 0.0139], ["N", 0.8309, 0.5005, 0.0139], ["N", 0.997, 0.8317, 0.0143], ["N", 0.9999, 0.3352, 0.014], ["Ga", 0.1661, 0.6668, 0.0557], ["Ga", 0.3329, 0.9993, 0.0559], ["Ga", 0.1666, 0.166, 0.0565], ["Ga", 0.3341, 0.5001, 0.0562], ["Ga", 0.5009, 0.8338, 0.0563], ["Ga", 0.5008, 0.3336, 0.0564], ["Ga", 0.6675, 0.6671, 0.0557], ["Ga", 0.833, 0.9998, 0.0562], ["Ga", 0.6668, 0.1672, 0.056], ["Ga", 0.8329, 0.5003, 0.0558], ["Ga", 0.9994, 0.8326, 0.056], ["Ga", 0.9997, 0.3338, 0.0562], ["N", 0.0, 0.5, 0.0698], ["N", 0.1667, 0.8333, 0.0698], ["N", 0.0, 0.0, 0.0698], ["N", 0.1667, 0.3333, 0.0698], ["N", 0.3333, 0.6667, 0.0698], ["N", 0.3333, 0.1667, 0.0698], ["N", 0.5, 0.5, 0.0698], ["N", 0.6667, 0.8333, 0.0698], ["N", 0.5, 0.0, 0.0698], ["N", 0.6667, 0.3333, 0.0698], ["N", 0.8333, 0.6667, 0.0698], ["N", 0.8333, 0.1667, 0.0698], ["Ga", 0.0, 0.5, 0.1121], ["Ga", 0.1667, 0.8333, 0.1121], ["Ga", 0.0, 0.0, 0.1121], ["Ga", 0.1667, 0.3333, 0.1121], ["Ga", 0.3333, 0.6667, 0.1121], ["Ga", 0.3333, 0.1667, 0.1121], ["Ga", 0.5, 0.5, 0.1121], ["Ga", 0.6667, 0.8333, 0.1121], ["Ga", 0.5, 0.0, 0.1121], ["Ga", 0.6667, 0.3333, 0.1121], ["Ga", 0.8333, 0.6667, 0.1121], ["Ga", 0.8333, 0.1667, 0.1121], ["N", 0.1667, 0.6667, 0.1259], ["N", 0.3333, 1.0, 0.1259], ["N", 0.1667, 0.1667, 0.1259], ["N", 0.3333, 0.5, 0.1259], ["N", 0.5, 0.8333, 0.1259], ["N", 0.5, 0.3333, 0.1259], ["N", 0.6667, 0.6667, 0.1259], ["N", 0.8333, 1.0, 0.1259], ["N", 0.6667, 0.1667, 0.1259], ["N", 0.8333, 0.5, 0.1259], ["N", 0.0, 0.8333, 0.1259], ["N", 1.0, 0.3333, 0.1259], ["Ga", 0.1667, 0.6667, 0.1681], ["Ga", 0.3333, 1.0, 0.1681], ["Ga", 0.1667, 0.1667, 0.1681], ["Ga", 0.3333, 0.5, 0.1681], ["Ga", 0.5, 0.8333, 0.1681], ["Ga", 0.5, 0.3333, 0.1681], ["Ga", 0.6667, 0.6667, 0.1681], ["Ga", 0.8333, 1.0, 0.1681], ["Ga", 0.6667, 0.1667, 0.1681], ["Ga", 0.8333, 0.5, 0.1681], ["Ga", 0.0, 0.8333, 0.1681], ["Ga", 1.0, 0.3333, 0.1681], ["N", 0.0, 0.5, 0.1819], ["N", 0.1667, 0.8333, 0.1819], ["N", 0.0, 0.0, 0.1819], ["N", 0.1667, 0.3333, 0.1819], ["N", 0.3333, 0.6667, 0.1819], ["N", 0.3333, 0.1667, 0.1819], ["N", 0.5, 0.5, 0.1819], ["N", 0.6667, 0.8333, 0.1819], ["N", 0.5, 0.0, 0.1819], ["N", 0.6667, 0.3333, 0.1819], ["N", 0.8333, 0.6667, 0.1819], ["N", 0.8333, 0.1667, 0.1819], ["Ga", 0.0, 0.5, 0.2242], ["Ga", 0.1667, 0.8333, 0.2242], ["Ga", 0.0, 0.0, 0.2242], ["Ga", 0.1667, 0.3333, 0.2242], ["Ga", 0.3333, 0.6667, 0.2242], ["Ga", 0.3333, 0.1667, 0.2242], ["Ga", 0.5, 0.5, 0.2242], ["Ga", 0.6667, 0.8333, 0.2242], ["Ga", 0.5, 0.0, 0.2242], ["Ga", 0.6667, 0.3333, 0.2242], ["Ga", 0.8333, 0.6667, 0.2242], ["Ga", 0.8333, 0.1667, 0.2242], ["N", 0.1667, 0.6667, 0.238], ["N", 0.3333, 1.0, 0.238], ["N", 0.1667, 0.1667, 0.238], ["N", 0.3333, 0.5, 0.238], ["N", 0.5, 0.8333, 0.238], ["N", 0.5, 0.3333, 0.238], ["N", 0.6667, 0.6667, 0.238], ["N", 0.8333, 1.0, 0.238], ["N", 0.6667, 0.1667, 0.238], ["N", 0.8333, 0.5, 0.238], ["N", 0.0, 0.8333, 0.238], ["N", 1.0, 0.3333, 0.238], ["H", 0.3333, 1.0, 0.26], ["H", 0.1667, 0.1667, 0.26], ["H", 0.3333, 0.5, 0.26], ["H", 0.5, 0.8333, 0.26], ["H", 0.6667, 0.6667, 0.26], ["H", 0.6667, 0.1667, 0.26], ["H", 0.8333, 0.5, 0.26], ["H", 0.0, 0.8333, 0.26], ["H", 1.0, 0.3333, 0.26], ["Ti", 0.2301, 0.6276, 0.7744], ["N", 0.2977, 0.2696, 0.7028], ["O", 0.1551, 0.9851, 0.9119], ["O", 0.5108, 0.1991, 0.7551], ["Ti", 0.3327, 0.8451, 0.66], ["O", 0.1577, 0.9555, 0.7009], ["O", 0.3402, 0.0778, 0.804], ["O", 0.9653, 0.4807, 0.9601], ["O", 0.5482, 0.0008, 0.8186], ["O", 0.1738, 0.1665, 0.8654], ["Ti", 0.8373, 0.4936, 0.9314], ["Sc", 0.9997, 0.8334, 0.6724], ["N", 0.194, 0.4856, 0.911], ["N", 0.002, 0.1657, 0.9098], ["Sc", 0.4987, 0.8411, 0.9371], ["O", 0.3378, 0.3242, 0.9174], ["Sc", 0.1367, 0.7764, 0.7246], ["O", 0.3434, 0.193, 0.6461], ["Sc", 0.3436, 0.4971, 0.7237], ["O", 0.5179, 0.0002, 0.9612], ["O", 0.4875, 0.9915, 0.6453], ["O", 0.5015, 0.6604, 0.8076], ["O", 0.2952, 0.9442, 0.7484], ["Sc", 0.336, 0.5189, 0.8267], ["O", 0.0154, 0.7932, 0.7587], ["Sc", 0.6666, 0.1644, 0.9365], ["O", 0.3432, 0.83, 0.6984], ["O", 0.231, 0.147, 0.7557], ["N", 0.8912, 0.2, 0.8014], ["O", 0.8162, 0.2511, 0.7484], ["Sc", 0.6806, 0.3131, 0.7281], ["O", 0.0052, 0.003, 0.6466], ["Sc", 0.9218, 0.5954, 0.7727], ["O", 0.1762, 0.8413, 0.6452], ["Ti", 0.8674, 0.2196, 0.8808], ["Sc", 0.659, 0.5951, 0.7311], ["O", 0.1623, 0.4706, 0.8025], ["O", 0.5261, 0.1851, 0.6945], ["N", 0.8548, 0.8597, 0.9135], ["Sc", 0.4149, 0.2976, 0.7743], ["O", 0.8365, 0.6628, 0.6458], ["N", 0.1524, 0.3515, 0.746], ["O", 0.7448, 0.4915, 0.7508], ["Sc", 0.1721, 0.1516, 0.9395], ["O", 0.9906, 0.6671, 0.6942], ["O", 0.3144, 0.6766, 0.6445], ["Ti", 0.7478, 0.0651, 0.8269], ["O", 0.7708, 0.2297, 0.8488], ["O", 0.341, 0.4804, 0.8687], ["N", 0.1717, 0.3561, 0.6448], ["Sc", 0.1743, 0.1921, 0.665], ["O", 0.3594, 0.84, 0.9058], ["Sc", 0.1015, 0.2468, 0.7881], ["O", 0.3598, 0.6732, 0.9623], ["O", 0.9266, 0.5336, 0.8109], ["Ti", 0.3316, 0.6293, 0.8888], ["O", 0.994, 0.0068, 0.961], ["Ti", 0.5741, 0.7799, 0.7778], ["Ti", 0.1606, 0.4998, 0.6595], ["Sc", 0.5178, 0.833, 0.7171], ["O", 0.7281, 0.9402, 0.7973], ["O", 0.6889, 0.01, 0.9162], ["O", 0.8018, 0.1441, 0.646], ["O", 0.165, 0.3276, 0.9618], ["Ti", 0.9941, 0.8007, 0.9356], ["O", 0.6543, 0.4754, 0.9165], ["Sc", 0.9531, 0.3865, 0.8249], ["O", 0.0017, 0.4992, 0.6444], ["O", 0.0901, 0.0541, 0.8099], ["N", 0.0796, 0.5838, 0.7498], ["O", 0.5167, 0.484, 0.6452], ["Sc", 0.0042, 0.3959, 0.726], ["O", 0.594, 0.96, 0.7556], ["Sc", 0.3374, 0.4992, 0.9427], ["O", 0.3472, 0.1929, 0.9618], ["Ti", 0.3235, 0.9874, 0.9005], ["O", 0.282, 0.7974, 0.7956], ["O", 0.3087, 0.9906, 0.8622], ["O", 0.6776, 0.8302, 0.6452], ["Ti", 0.1702, 0.3292, 0.8843], ["O", 0.8335, 0.0375, 0.8595], ["Sc", 0.6763, 0.6658, 0.9324], ["O", 0.1768, 0.4977, 0.6978], ["Sc", 0.1551, 0.9641, 0.7775], ["O", 0.6865, 0.7563, 0.755], ["O", 0.1359, 0.8369, 0.9603], ["Sc", 0.8273, 0.9926, 0.6723], ["N", 0.8354, 0.6631, 0.9572], ["O", 0.4745, 0.4607, 0.7492], ["O", 0.6773, 0.8356, 0.9588], ["Sc", 0.3607, 0.8746, 0.835], ["N", 0.838, 0.328, 0.912], ["Ti", 0.8075, 0.0932, 0.7664], ["O", 0.6604, 0.3215, 0.6464], ["O", 0.526, 0.6585, 0.7025], ["Sc", 0.8451, 0.503, 0.671], ["Sc", 0.0039, 0.3434, 0.9383], ["O", 0.8249, 0.8213, 0.6906], ["O", 0.8394, 0.1671, 0.9605], ["Sc", 0.4561, 0.0108, 0.7765], ["Ti", 0.2514, 0.1506, 0.8297], ["O", 0.3215, 0.6924, 0.8518], ["Ti", 0.517, 0.3393, 0.6696], ["N", 0.038, 0.3414, 0.8628], ["N", 0.8185, 0.3245, 0.6942], ["N", 0.3902, 0.6828, 0.7519], ["Ti", 0.1261, 0.1929, 0.7264], ["O", 0.511, 0.4971, 0.9597], ["O", 0.4845, 0.6667, 0.9135], ["N", 0.6515, 0.4781, 0.693], ["O", 0.4778, 0.1573, 0.9142], ["N", 0.308, 0.3176, 0.8109], ["Sc", 0.9821, 0.0103, 0.8809], ["Sc", 0.34, 0.1045, 0.718], ["Ti", 0.4927, 0.3233, 0.9333], ["O", 0.6556, 0.3255, 0.959], ["O", 0.9669, 0.6504, 0.9126], ["O", 0.0067, 0.1467, 0.6952], ["Ti", 0.8342, 0.9917, 0.9348], ["Sc", 0.6578, 0.6647, 0.6678], ["O", 0.9621, 0.0889, 0.7563], ["Ti", 0.6887, 0.1714, 0.6735], ["O", 0.6698, 0.0119, 0.6943]]}, "structure_after_r2scan": {"lattice_angstrom": [[9.567, 5.524, 0.0], [-9.567, 5.524, 0.0], [0.0, 0.0, 46.346]], "sites_fractional": [["Ga", 0.9975, 0.497, 0.604], ["Ga", 0.1655, 0.8324, 0.6045], ["Ga", 0.9998, 0.9987, 0.6058], ["Ga", 0.1658, 0.3337, 0.6045], ["Ga", 0.3341, 0.6663, 0.6033], ["Ga", 0.3355, 0.1672, 0.606], ["Ga", 0.4989, 0.4941, 0.6059], ["Ga", 0.668, 0.8327, 0.6057], ["Ga", 0.5001, 0.9998, 0.6048], ["Ga", 0.6638, 0.3291, 0.6064], ["Ga", 0.832, 0.6641, 0.6058], ["Ga", 0.8315, 0.1641, 0.6063], ["N", 0.1655, 0.6653, 0.5909], ["N", 0.3329, 0.9995, 0.5915], ["N", 0.1669, 0.1655, 0.5918], ["N", 0.3363, 0.5009, 0.5912], ["N", 0.5012, 0.8332, 0.5916], ["N", 0.5011, 0.3309, 0.5911], ["N", 0.6654, 0.6638, 0.5919], ["N", 0.8344, 0.9997, 0.5918], ["N", 0.6659, 0.1651, 0.5918], ["N", 0.8302, 0.4966, 0.5919], ["N", 0.9987, 0.8316, 0.5919], ["N", 0.9962, 0.3299, 0.5911], ["Ga", 0.1663, 0.6666, 0.549], ["Ga", 0.3335, 0.0006, 0.5495], ["Ga", 0.1668, 0.1663, 0.5497], ["Ga", 0.3343, 0.5, 0.5492], ["Ga", 0.5008, 0.8337, 0.5493], ["Ga", 0.5004, 0.3331, 0.5495], ["Ga", 0.6663, 0.6661, 0.5499], ["Ga", 0.8338, 0.0003, 0.5497], ["Ga", 0.667, 0.167, 0.5496], ["Ga", 0.8323, 0.4994, 0.5496], ["Ga", 0.9995, 0.8332, 0.5496], ["Ga", 0.9991, 0.3323, 0.5493], ["N", 0.0, 0.5, 0.5355], ["N", 0.1667, 0.8333, 0.5355], ["N", 0.0, 0.0, 0.5355], ["N", 0.1667, 0.3333, 0.5355], ["N", 0.3333, 0.6667, 0.5355], ["N", 0.3333, 0.1667, 0.5355], ["N", 0.5, 0.5, 0.5355], ["N", 0.6667, 0.8333, 0.5355], ["N", 0.5, 0.0, 0.5355], ["N", 0.6667, 0.3333, 0.5355], ["N", 0.8333, 0.6667, 0.5355], ["N", 0.8333, 0.1667, 0.5355], ["Ga", 0.0, 0.5, 0.4933], ["Ga", 0.1667, 0.8333, 0.4933], ["Ga", 0.0, 0.0, 0.4933], ["Ga", 0.1667, 0.3333, 0.4933], ["Ga", 0.3333, 0.6667, 0.4933], ["Ga", 0.3333, 0.1667, 0.4933], ["Ga", 0.5, 0.5, 0.4933], ["Ga", 0.6667, 0.8333, 0.4933], ["Ga", 0.5, 0.0, 0.4933], ["Ga", 0.6667, 0.3333, 0.4933], ["Ga", 0.8333, 0.6667, 0.4933], ["Ga", 0.8333, 0.1667, 0.4933], ["N", 0.1667, 0.6667, 0.4795], ["N", 0.3333, 1.0, 0.4795], ["N", 0.1667, 0.1667, 0.4795], ["N", 0.3333, 0.5, 0.4795], ["N", 0.5, 0.8333, 0.4795], ["N", 0.5, 0.3333, 0.4795], ["N", 0.6667, 0.6667, 0.4795], ["N", 0.8333, 1.0, 0.4795], ["N", 0.6667, 0.1667, 0.4795], ["N", 0.8333, 0.5, 0.4795], ["N", 0.0, 0.8333, 0.4795], ["N", 1.0, 0.3333, 0.4795], ["Ga", 0.1667, 0.6667, 0.4373], ["Ga", 0.3333, 1.0, 0.4373], ["Ga", 0.1667, 0.1667, 0.4373], ["Ga", 0.3333, 0.5, 0.4373], ["Ga", 0.5, 0.8333, 0.4373], ["Ga", 0.5, 0.3333, 0.4373], ["Ga", 0.6667, 0.6667, 0.4373], ["Ga", 0.8333, 1.0, 0.4373], ["Ga", 0.6667, 0.1667, 0.4373], ["Ga", 0.8333, 0.5, 0.4373], ["Ga", 0.0, 0.8333, 0.4373], ["Ga", 1.0, 0.3333, 0.4373], ["N", 0.0, 0.5, 0.4235], ["N", 0.1667, 0.8333, 0.4235], ["N", 0.0, 0.0, 0.4235], ["N", 0.1667, 0.3333, 0.4235], ["N", 0.3333, 0.6667, 0.4235], ["N", 0.3333, 0.1667, 0.4235], ["N", 0.5, 0.5, 0.4235], ["N", 0.6667, 0.8333, 0.4235], ["N", 0.5, 0.0, 0.4235], ["N", 0.6667, 0.3333, 0.4235], ["N", 0.8333, 0.6667, 0.4235], ["N", 0.8333, 0.1667, 0.4235], ["Ga", 0.0, 0.5, 0.3812], ["Ga", 0.1667, 0.8333, 0.3812], ["Ga", 0.0, 0.0, 0.3812], ["Ga", 0.1667, 0.3333, 0.3812], ["Ga", 0.3333, 0.6667, 0.3812], ["Ga", 0.3333, 0.1667, 0.3812], ["Ga", 0.5, 0.5, 0.3812], ["Ga", 0.6667, 0.8333, 0.3812], ["Ga", 0.5, 0.0, 0.3812], ["Ga", 0.6667, 0.3333, 0.3812], ["Ga", 0.8333, 0.6667, 0.3812], ["Ga", 0.8333, 0.1667, 0.3812], ["N", 0.1667, 0.6667, 0.3674], ["N", 0.3333, 1.0, 0.3674], ["N", 0.1667, 0.1667, 0.3674], ["N", 0.3333, 0.5, 0.3674], ["N", 0.5, 0.8333, 0.3674], ["N", 0.5, 0.3333, 0.3674], ["N", 0.6667, 0.6667, 0.3674], ["N", 0.8333, 1.0, 0.3674], ["N", 0.6667, 0.1667, 0.3674], ["N", 0.8333, 0.5, 0.3674], ["N", 0.0, 0.8333, 0.3674], ["N", 1.0, 0.3333, 0.3674], ["H", 0.3333, 1.0, 0.3454], ["H", 0.1667, 0.1667, 0.3454], ["H", 0.3333, 0.5, 0.3454], ["H", 0.5, 0.8333, 0.3454], ["H", 0.6667, 0.6667, 0.3454], ["H", 0.6667, 0.1667, 0.3454], ["H", 0.8333, 0.5, 0.3454], ["H", 0.0, 0.8333, 0.3454], ["H", 1.0, 0.3333, 0.3454], ["Ga", 0.9968, 0.5026, 0.9994], ["Ga", 0.1642, 0.8358, 0.9991], ["Ga", 0.9984, 0.9996, 0.0011], ["Ga", 0.1662, 0.3331, 0.0019], ["Ga", 0.3356, 0.6712, 0.0009], ["Ga", 0.3375, 0.1695, 0.0012], ["Ga", 0.5042, 0.5015, 0.0005], ["Ga", 0.6675, 0.8352, 0.9997], ["Ga", 0.5021, 0.0022, 0.0006], ["Ga", 0.6678, 0.336, 0.9997], ["Ga", 0.8347, 0.6684, 0.9982], ["Ga", 0.8346, 0.1685, 0.0003], ["N", 0.1659, 0.6684, 0.0129], ["N", 0.3338, 0.0002, 0.0135], ["N", 0.1675, 0.1665, 0.0142], ["N", 0.3356, 0.5014, 0.0136], ["N", 0.503, 0.8362, 0.0144], ["N", 0.5031, 0.3362, 0.0145], ["N", 0.6684, 0.6695, 0.0134], ["N", 0.8325, 0.0014, 0.014], ["N", 0.6688, 0.1704, 0.0138], ["N", 0.8323, 0.5021, 0.0138], ["N", 0.9982, 0.8339, 0.0143], ["N", 0.0006, 0.3368, 0.0138], ["Ga", 0.1661, 0.6669, 0.0555], ["Ga", 0.3331, 0.9995, 0.0558], ["Ga", 0.1667, 0.1662, 0.0563], ["Ga", 0.3341, 0.5004, 0.056], ["Ga", 0.501, 0.834, 0.0562], ["Ga", 0.501, 0.334, 0.0562], ["Ga", 0.6676, 0.6674, 0.0556], ["Ga", 0.8329, 1.0, 0.056], ["Ga", 0.6671, 0.1675, 0.0559], ["Ga", 0.833, 0.5005, 0.0557], ["Ga", 0.9994, 0.8328, 0.0559], ["Ga", 0.9997, 0.334, 0.056], ["N", 0.0, 0.5, 0.0698], ["N", 0.1667, 0.8333, 0.0698], ["N", 0.0, 0.0, 0.0698], ["N", 0.1667, 0.3333, 0.0698], ["N", 0.3333, 0.6667, 0.0698], ["N", 0.3333, 0.1667, 0.0698], ["N", 0.5, 0.5, 0.0698], ["N", 0.6667, 0.8333, 0.0698], ["N", 0.5, 0.0, 0.0698], ["N", 0.6667, 0.3333, 0.0698], ["N", 0.8333, 0.6667, 0.0698], ["N", 0.8333, 0.1667, 0.0698], ["Ga", 0.0, 0.5, 0.1121], ["Ga", 0.1667, 0.8333, 0.1121], ["Ga", 0.0, 0.0, 0.1121], ["Ga", 0.1667, 0.3333, 0.1121], ["Ga", 0.3333, 0.6667, 0.1121], ["Ga", 0.3333, 0.1667, 0.1121], ["Ga", 0.5, 0.5, 0.1121], ["Ga", 0.6667, 0.8333, 0.1121], ["Ga", 0.5, 0.0, 0.1121], ["Ga", 0.6667, 0.3333, 0.1121], ["Ga", 0.8333, 0.6667, 0.1121], ["Ga", 0.8333, 0.1667, 0.1121], ["N", 0.1667, 0.6667, 0.1259], ["N", 0.3333, 1.0, 0.1259], ["N", 0.1667, 0.1667, 0.1259], ["N", 0.3333, 0.5, 0.1259], ["N", 0.5, 0.8333, 0.1259], ["N", 0.5, 0.3333, 0.1259], ["N", 0.6667, 0.6667, 0.1259], ["N", 0.8333, 1.0, 0.1259], ["N", 0.6667, 0.1667, 0.1259], ["N", 0.8333, 0.5, 0.1259], ["N", 0.0, 0.8333, 0.1259], ["N", 1.0, 0.3333, 0.1259], ["Ga", 0.1667, 0.6667, 0.1681], ["Ga", 0.3333, 1.0, 0.1681], ["Ga", 0.1667, 0.1667, 0.1681], ["Ga", 0.3333, 0.5, 0.1681], ["Ga", 0.5, 0.8333, 0.1681], ["Ga", 0.5, 0.3333, 0.1681], ["Ga", 0.6667, 0.6667, 0.1681], ["Ga", 0.8333, 1.0, 0.1681], ["Ga", 0.6667, 0.1667, 0.1681], ["Ga", 0.8333, 0.5, 0.1681], ["Ga", 0.0, 0.8333, 0.1681], ["Ga", 1.0, 0.3333, 0.1681], ["N", 0.0, 0.5, 0.1819], ["N", 0.1667, 0.8333, 0.1819], ["N", 0.0, 0.0, 0.1819], ["N", 0.1667, 0.3333, 0.1819], ["N", 0.3333, 0.6667, 0.1819], ["N", 0.3333, 0.1667, 0.1819], ["N", 0.5, 0.5, 0.1819], ["N", 0.6667, 0.8333, 0.1819], ["N", 0.5, 0.0, 0.1819], ["N", 0.6667, 0.3333, 0.1819], ["N", 0.8333, 0.6667, 0.1819], ["N", 0.8333, 0.1667, 0.1819], ["Ga", 0.0, 0.5, 0.2242], ["Ga", 0.1667, 0.8333, 0.2242], ["Ga", 0.0, 0.0, 0.2242], ["Ga", 0.1667, 0.3333, 0.2242], ["Ga", 0.3333, 0.6667, 0.2242], ["Ga", 0.3333, 0.1667, 0.2242], ["Ga", 0.5, 0.5, 0.2242], ["Ga", 0.6667, 0.8333, 0.2242], ["Ga", 0.5, 0.0, 0.2242], ["Ga", 0.6667, 0.3333, 0.2242], ["Ga", 0.8333, 0.6667, 0.2242], ["Ga", 0.8333, 0.1667, 0.2242], ["N", 0.1667, 0.6667, 0.238], ["N", 0.3333, 1.0, 0.238], ["N", 0.1667, 0.1667, 0.238], ["N", 0.3333, 0.5, 0.238], ["N", 0.5, 0.8333, 0.238], ["N", 0.5, 0.3333, 0.238], ["N", 0.6667, 0.6667, 0.238], ["N", 0.8333, 1.0, 0.238], ["N", 0.6667, 0.1667, 0.238], ["N", 0.8333, 0.5, 0.238], ["N", 0.0, 0.8333, 0.238], ["N", 1.0, 0.3333, 0.238], ["H", 0.3333, 1.0, 0.26], ["H", 0.1667, 0.1667, 0.26], ["H", 0.3333, 0.5, 0.26], ["H", 0.5, 0.8333, 0.26], ["H", 0.6667, 0.6667, 0.26], ["H", 0.6667, 0.1667, 0.26], ["H", 0.8333, 0.5, 0.26], ["H", 0.0, 0.8333, 0.26], ["H", 1.0, 0.3333, 0.26], ["Ti", 0.2351, 0.6146, 0.7747], ["N", 0.3114, 0.2663, 0.7012], ["O", 0.1535, 0.9915, 0.912], ["O", 0.5126, 0.1869, 0.7557], ["Ti", 0.3315, 0.8412, 0.6604], ["O", 0.1617, 0.9489, 0.7007], ["O", 0.3235, 0.0383, 0.8049], ["O", 0.967, 0.483, 0.9597], ["O", 0.552, 0.9985, 0.8191], ["O", 0.1688, 0.161, 0.8643], ["Ti", 0.838, 0.498, 0.9311], ["Sc", 0.0013, 0.8288, 0.6728], ["N", 0.1977, 0.4839, 0.9097], ["N", 0.0034, 0.1665, 0.9099], ["Sc", 0.4952, 0.8458, 0.936], ["O", 0.3387, 0.3264, 0.9175], ["Sc", 0.138, 0.7643, 0.7248], ["O", 0.3451, 0.1896, 0.6453], ["Sc", 0.3514, 0.4966, 0.7229], ["O", 0.5228, 0.004, 0.9614], ["O", 0.485, 0.9846, 0.6451], ["O", 0.5148, 0.6436, 0.8058], ["O", 0.2919, 0.9326, 0.7486], ["Sc", 0.3508, 0.4982, 0.8242], ["O", 0.0142, 0.7808, 0.7583], ["Sc", 0.667, 0.1689, 0.9364], ["O", 0.3469, 0.826, 0.6987], ["O", 0.2404, 0.1434, 0.7549], ["N", 0.8964, 0.1908, 0.8009], ["O", 0.8216, 0.2398, 0.7481], ["Sc", 0.6861, 0.3002, 0.7297], ["O", 0.0073, 0.0002, 0.6463], ["Sc", 0.9263, 0.5855, 0.7732], ["O", 0.175, 0.8365, 0.645], ["Ti", 0.8637, 0.2168, 0.8808], ["Sc", 0.6711, 0.5929, 0.7308], ["O", 0.1724, 0.4551, 0.8028], ["O", 0.5307, 0.182, 0.6951], ["N", 0.8531, 0.8612, 0.9139], ["Sc", 0.4271, 0.2976, 0.7726], ["O", 0.8381, 0.6595, 0.6457], ["N", 0.1601, 0.3447, 0.7452], ["O", 0.7482, 0.4817, 0.7511], ["Sc", 0.1724, 0.155, 0.9399], ["O", 0.9912, 0.6612, 0.6941], ["O", 0.3125, 0.6732, 0.6443], ["Ti", 0.7489, 0.0592, 0.8268], ["O", 0.7749, 0.2266, 0.8478], ["O", 0.3432, 0.4692, 0.8669], ["N", 0.1727, 0.3531, 0.6446], ["Sc", 0.1775, 0.1881, 0.6642], ["O", 0.3665, 0.8711, 0.9071], ["Sc", 0.1072, 0.2363, 0.7876], ["O", 0.3616, 0.6782, 0.9618], ["O", 0.9388, 0.5299, 0.8116], ["Ti", 0.3413, 0.6154, 0.8858], ["O", 0.9947, 0.0091, 0.961], ["Ti", 0.5754, 0.7708, 0.7771], ["Ti", 0.1599, 0.4958, 0.6595], ["Sc", 0.5256, 0.8298, 0.7171], ["O", 0.7279, 0.9321, 0.7969], ["O", 0.6915, 0.0156, 0.9156], ["O", 0.804, 0.1411, 0.6458], ["O", 0.166, 0.3329, 0.9615], ["Ti", 0.9956, 0.8042, 0.936], ["O", 0.6572, 0.4812, 0.9165], ["Sc", 0.9608, 0.3788, 0.8247], ["O", 0.0021, 0.4959, 0.6442], ["O", 0.0919, 0.0482, 0.8093], ["N", 0.0834, 0.5736, 0.7502], ["O", 0.5169, 0.4805, 0.6454], ["Sc", 0.0086, 0.3871, 0.7258], ["O", 0.5936, 0.9526, 0.7556], ["Sc", 0.3385, 0.5037, 0.9425], ["O", 0.3477, 0.1958, 0.9619], ["Ti", 0.3274, 0.0068, 0.9], ["O", 0.2979, 0.7821, 0.7955], ["O", 0.3136, 0.0088, 0.861], ["O", 0.6817, 0.8287, 0.6448], ["Ti", 0.1661, 0.3208, 0.8843], ["O", 0.8324, 0.0311, 0.8594], ["Sc", 0.6776, 0.6704, 0.9324], ["O", 0.1786, 0.4938, 0.6977], ["Sc", 0.1501, 0.9579, 0.7763], ["O", 0.6857, 0.7593, 0.7515], ["O", 0.138, 0.8416, 0.9604], ["Sc", 0.8297, 0.9905, 0.6722], ["N", 0.8367, 0.6663, 0.9574], ["O", 0.4836, 0.4588, 0.748], ["O", 0.6774, 0.8398, 0.9587], ["Sc", 0.3615, 0.8803, 0.8348], ["N", 0.8382, 0.3307, 0.9115], ["Ti", 0.812, 0.0816, 0.7665], ["O", 0.6617, 0.3165, 0.647], ["O", 0.5261, 0.6549, 0.7011], ["Sc", 0.8432, 0.4981, 0.671], ["Sc", 0.0058, 0.3479, 0.9374], ["O", 0.8262, 0.8177, 0.6904], ["O", 0.8408, 0.1701, 0.9602], ["Sc", 0.4525, 0.9954, 0.7765], ["Ti", 0.2517, 0.132, 0.8303], ["O", 0.3353, 0.7053, 0.8534], ["Ti", 0.5092, 0.3343, 0.6721], ["N", 0.0358, 0.3366, 0.8633], ["N", 0.8232, 0.321, 0.6943], ["N", 0.3931, 0.6733, 0.7515], ["Ti", 0.1358, 0.189, 0.7258], ["O", 0.5122, 0.5019, 0.9597], ["O", 0.488, 0.6698, 0.913], ["N", 0.6532, 0.4772, 0.6927], ["O", 0.4864, 0.172, 0.9141], ["N", 0.3221, 0.3021, 0.8105], ["Sc", 0.9812, 0.0067, 0.8813], ["Sc", 0.3442, 0.0931, 0.7182], ["Ti", 0.4948, 0.3297, 0.9336], ["O", 0.6585, 0.3307, 0.9592], ["O", 0.9666, 0.6551, 0.9127], ["O", 0.015, 0.1441, 0.6951], ["Ti", 0.833, 0.9944, 0.9351], ["Sc", 0.6576, 0.6616, 0.6675], ["O", 0.9701, 0.0813, 0.7561], ["Ti", 0.6919, 0.1712, 0.6735], ["O", 0.6729, 0.0081, 0.694]]}, "definitions": "The barrier for holes is the channel's valence edge less the insulator's, and that for electrons is the insulator's conduction edge less the channel's. By our own rule, the glass's valence edge passes over one filled level for every 20 anions, which in oxides usually puts it 0.2 to 0.7 eV under the highest, and with nitrogen can put it further. Its conduction edge passes over up to as many empty levels that are spread over fewer than ten atoms.", "run_times": ["r²SCAN and HSE06 on the channel's crystal (4 atoms): 11 s on 16 vCPUs (Intel Xeon).", "melt, quench and vibrations of the glass with PET-MAD, 6 runs (107 atoms): 1,372 to 1,463 s each on 4 vCPUs (Intel Xeon).", "r²SCAN relaxation of the glass in the DFT code, 6 runs (107 atoms): 263 to 483 s each on 16 vCPUs (AMD EPYC, Intel Xeon).", "levels of the glass in the DFT code, once with HSE06 and twice with dielectric-dependent PBE0, 6 runs (107 atoms): 441 to 778 s each on 16 vCPUs (Intel Xeon).", "melt and quench of the insulator on the channel with PET-MAD, 10 runs (291 atoms): 574 to 1,604 s each on 16 vCPUs (AMD EPYC, Intel Xeon).", "r²SCAN relaxation of the stack in the DFT code, 10 runs (381 atoms): 339 to 1,363 s each on 16 vCPUs (Intel Xeon)."]}